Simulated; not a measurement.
{"material": "amorphous TiO₂", "defect": "Cd in place of Ti", "method": "These results are calculated by density functional theory, in the hybrid HSE06 unless a key names another functional. The film is modelled by 6 periodic cells, with no surface, which were chosen from 8 for a low energy and a wide gap. First the learned potential PET-MAD-S 1.6 quenched them from the melt at about 50 K/ps, with springs to keep hot anions from pairing. r²SCAN then aged each by keeping whichever of over 100 local disturbances lowered it, and r²SCAN+rVV10 relaxed it to zero stress. Plain r²SCAN then relaxed its atoms once more. Each site is a random Ti atom of a cell. The film only relaxes about the defect, and isn't melted or annealed with it, so an impurity that was there during growth may be bonded otherwise. Our plane-wave PAW DFT code relaxed each charge at fixed volume and spin, first in r²SCAN (500 eV) from distorted starts and from the neighbouring charges' structures, and then in HSE06 (450 eV) from the best of those, at Γ. Spin–orbit coupling and zero-point motion are left out. Charged cells have Kumagai and Oba's correction, and vertical levels that of Gake et al., both in our own code, with the film's dielectric constants from perturbation theory in r²SCAN, at Γ in one to three of its cells.", "known_error": "In our tests, mostly on vacancies, H and main-group guests in oxides and nitrides, a site's thermodynamic level in HSE06 moved by 0.05 eV in VASP at the same structures (root mean square), by 0.2 in a cell four times as large, and by 0.2 with 60% more starts, which moved a mean of six sites by 0.1. Most hardly moved, and a few by 1 eV or more. Those starts moved HSE06's vertical levels by 0.4 eV, and formation energies in both HSE06 and r²SCAN by 0.2, apart from two sites in Si₃N₄. Where we compared them, HSE06's gaps of such cells lay from about 1.5 eV under measured ones (SiO₂ and AlN) to about 1 over (Nb₂O₅), so whether a level near an edge is in a real film's gap isn't settled.", "check_against_measurements": "In HSE06, eleven vertical levels in amorphous oxides were 0.9 eV from measured absorption, photoemission and detrapping energies (root mean square), which misses our bar of 0.6, though an absorption also has the attraction that these leave out. The error in a change was 1.2 eV, against 2.1 for predicting none. HSE06's thermodynamic levels in two silicate glasses failed against redox potentials in melts: under 80% of pairs were in order, and changes were worse than predicting none. A melt compensates each charge and these cells don't, and the errors follow the defect's charge, by about 1 eV for each unit.", "definitions": "A level is the Fermi level at which two relaxed charges are equal in energy, whatever barrier lies between them. A vertical level keeps the atoms of its first charge, and has no attraction between electron and hole. Each method's edges are its own highest filled and lowest empty levels of the same cell with nothing added. They can be tail states, and they and the film's own traps can lie on the miscoordinated atoms that a fast quench leaves. U is the level at which a charge gains an electron less that at which it loses one. It is given only at sites where every carrier is on or beside the defect, and the spin on the Cd changes in both steps with no bond between anions made or broken, so its mean needn't be the difference of the mean levels. A carrier counts as spread if under about half of it lies in a sphere of 15 atoms' volume. So small a cell can't hold a shallow, hydrogen-like state. A state with no unpaired electron is spin-restricted. Each method has its own state of each charge, which is the lowest that it found, except that one with a spread carrier has to be 0.7 eV lower to count, and one with a carrier trapped elsewhere 0.5 eV. Charges that weren't tried can be lower, as the film itself can trap further carriers. A bond is any contact within 0.45 Å of the covalent radii's sum that no third atom bridges at over 80°. Formation energies have the Fermi level at the method's own valence edge, and exchange atoms with hcp Cd and ω-Ti. They leave out what the glass itself gained, where undoing the defect shows a gain. If the Cd held all the change, its formal valence would be the charge plus 4. An atom's spin or share is that in its Voronoi cell.", "charges_tried": ["0", "−1", "−2"], "site": "4 of 6", "place_angstrom": [8.95, 6.79, 8.0], "bonds_of_the_Ti_that_was_there_in_r2scan": "O at 1.85, O at 1.88, O at 1.90, O at 1.98, O at 2.00, O at 2.24 Å", "the_host_cells_atoms_by_number_of_bonds_in_r2scan": {"O": {"2": 16, "3": 46, "4": 10}, "Ti": {"4": 2, "5": 7, "6": 22, "7": 5}}, "structure_before_relaxing_made_from_the_r2scan_host": {"lattice_angstrom": [[10.589, 0.21, 0.247], [0.209, 10.843, 0.093], [0.248, 0.098, 10.787]], "positions_angstrom": {"O1": [4.36, 4.48, 0.69], "O2": [4.4, 3.55, 3.91], "O3": [6.6, 5.68, 9.8], "O4": [8.26, 1.69, 6.59], "O5": [0.23, 1.23, 9.55], "O6": [7.53, 3.65, 0.26], "O7": [5.27, 7.75, 9.95], "O8": [6.3, 8.4, 4.4], "O9": [2.71, 1.0, 9.96], "O10": [9.65, 1.86, 1.42], "O11": [5.15, 6.38, 3.42], "O12": [9.17, 4.1, 5.79], "O13": [9.73, 1.47, 4.36], "O14": [2.16, 7.64, 7.29], "O15": [6.7, 1.44, 4.33], "O16": [5.92, 8.26, 1.43], "O17": [1.65, 4.91, 0.65], "O18": [1.21, 3.0, 5.16], "O19": [9.97, 8.36, 7.82], "O20": [5.02, 11.01, 8.32], "O21": [1.53, 2.36, 2.55], "O22": [9.52, 4.67, 0.93], "O23": [6.15, 6.33, 6.13], "O24": [5.36, 10.74, 5.59], "O25": [3.48, 8.51, 4.7], "O26": [8.58, 3.46, 3.26], "O27": [1.55, 10.95, 1.4], "O28": [8.72, 2.81, 9.04], "O29": [8.7, 8.13, 2.75], "O30": [2.65, 4.91, 3.05], "O31": [4.94, 8.17, 7.07], "O32": [1.84, 6.01, 9.26], "O33": [10.25, 10.26, 3.14], "O34": [4.23, 5.68, 8.46], "O35": [10.91, 2.48, 7.53], "O36": [5.1, 2.55, 6.89], "O37": [10.17, 9.68, 0.49], "O38": [9.34, 7.13, 9.93], "O39": [0.26, 6.91, 0.8], "O40": [6.67, 3.71, 5.25], "O41": [6.74, 1.2, 0.63], "O42": [2.88, 9.31, 10.65], "O43": [2.73, 1.71, 7.47], "O44": [11.11, 8.79, 5.41], "O45": [5.82, 2.89, 9.52], "O46": [7.45, 5.16, 7.65], "O47": [3.3, 1.69, 4.91], "O48": [8.9, 10.67, 8.82], "O49": [8.42, 9.99, 5.31], "O50": [7.3, 6.3, 1.31], "O51": [4.2, 1.84, 1.37], "O52": [4.95, 10.31, 0.23], "O53": [2.67, 10.22, 6.71], "O54": [0.58, 3.67, 9.79], "O55": [10.02, 5.3, 8.28], "O56": [1.89, 4.13, 7.5], "O57": [6.98, 10.3, 2.7], "O58": [10.8, 6.26, 3.55], "O59": [3.26, 3.32, 9.47], "O60": [7.68, 5.84, 3.73], "O61": [0.97, 5.72, 5.89], "O62": [1.43, 8.18, 2.59], "O63": [10.82, 11.07, 6.74], "O64": [1.62, 10.93, 4.31], "O65": [6.15, 3.85, 2.23], "O66": [8.93, 6.74, 6.02], "O67": [0.88, 9.55, 8.85], "O68": [3.35, 6.85, 1.35], "O69": [7.35, 7.69, 8.48], "O70": [3.64, 5.91, 5.79], "O71": [7.95, 9.17, 10.67], "O72": [3.68, 9.83, 2.31], "Ti73": [6.67, 10.25, 0.93], "Ti74": [4.72, 7.19, 5.14], "Ti75": [4.5, 4.93, 2.55], "Ti76": [3.33, 4.97, 10.17], "Ti77": [9.33, 1.34, 7.91], "Ti78": [10.54, 7.0, 5.12], "Ti79": [0.19, 1.1, 2.45], "Ti80": [3.29, 0.39, 0.86], "Ti81": [7.06, 7.41, 10.6], "Ti82": [7.59, 5.26, 5.56], "Ti83": [10.26, 8.7, 2.05], "Ti84": [9.67, 3.01, 10.75], "Ti85": [5.87, 6.61, 8.03], "Ti86": [2.47, 3.14, 3.86], "Ti87": [4.48, 9.92, 6.96], "Ti88": [1.69, 1.22, 5.97], "Ti89": [2.62, 5.83, 7.33], "Ti90": [1.63, 6.22, 1.99], "Ti91": [8.24, 2.57, 4.84], "Ti92": [4.11, 8.37, 0.59], "Ti93": [1.15, 9.03, 7.07], "Ti94": [7.24, 4.03, 9.18], "Ti95": [2.43, 9.41, 3.56], "Ti96": [5.74, 2.72, 0.76], "Ti97": [1.48, 10.5, 10.35], "Ti98": [6.82, 10.24, 4.49], "Ti99": [10.8, 4.31, 6.84], "Ti100": [9.6, 9.2, 9.55], "Ti101": [10.9, 5.87, 10.48], "Ti102": [1.59, 2.42, 8.87], "Ti103": [5.2, 2.29, 5.07], "Ti104": [4.44, 1.93, 8.4], "Ti105": [7.01, 7.44, 2.92], "Ti106": [10.11, 10.49, 5.02], "Ti107": [7.96, 4.62, 2.05], "Cd108": [8.95, 6.79, 8.0]}}, "gap_in_hse06_ev": 4.23, "gap_in_r2scan_ev": 2.96, "levels": [{"charges": "0/−1", "above_valence_edge_in_hse06_ev": 2.41, "below_conduction_edge_in_hse06_ev": 1.82, "above_valence_edge_in_r2scan_ev": 1.95, "notes_on_hse06": ["Here a carrier lies mainly on the film's atoms beyond the defect's first neighbours at charge −1, in a trap that the film has anyway or that the defect made."]}, {"charges": "−1/−2", "above_valence_edge_in_hse06_ev": 1.59, "below_conduction_edge_in_hse06_ev": 2.64, "above_valence_edge_in_r2scan_ev": 0.45, "notes_on_hse06": ["Here a carrier lies mainly on the film's atoms beyond the defect's first neighbours at charge −1, in a trap that the film has anyway or that the defect made."]}, {"charges": "0/−2", "above_valence_edge_in_hse06_ev": 2.0, "below_conduction_edge_in_hse06_ev": 2.23, "above_valence_edge_in_r2scan_ev": 1.2}], "states_in_hse06": [{"charge": "0", "unpaired_electrons": 0, "carriers": "on or beside the defect", "lowest_of_the_charges_tried_at_fermi_levels": "below 2.00 eV", "formation_energy_in_r2scan_ev": 8.08, "bonds_of_the_added_Cd": "O at 2.12, O at 2.15, O at 2.25, O at 2.31 Å", "new_bonds_between_anions": ["O19–O38 at 1.43 Å"], "other_minima": [{"uncorrected_energy_over_this_in_hse06_ev": 0.14, "unpaired_electrons": 0}], "unpaired_electrons_tried_in_either_method": [0, 2], "starts": {"HSE06": 3, "r²SCAN": 27}, "largest_force_ev_per_angstrom": 0.02, "relaxed_positions_of_atoms_that_moved_over_0.15_angstrom": {"O1": [4.18, 4.83, 0.56], "O2": [4.72, 3.38, 3.78], "O3": [6.6, 5.59, 9.64], "O4": [8.64, 1.31, 6.16], "O5": [-0.05, 1.9, 9.2], "O6": [8.0, 3.4, 0.09], "O7": [4.92, 7.47, 10.42], "O8": [6.28, 8.26, 4.32], "O9": [2.53, 0.82, 10.6], "O10": [10.35, 1.82, 1.43], "O11": [5.12, 6.25, 3.29], "O12": [9.31, 4.17, 5.55], "O13": [10.11, 1.69, 4.36], "O14": [2.3, 7.93, 7.47], "O15": [6.79, 1.35, 4.41], "O17": [1.75, 5.38, 0.76], "O18": [1.56, 3.06, 4.83], "O19": [10.0, 8.18, 8.5], "O20": [4.86, 10.87, 8.3], "O21": [2.18, 1.64, 2.44], "O22": [9.78, 4.74, 1.23], "O23": [6.0, 6.04, 5.95], "O24": [5.41, 10.55, 5.65], "O26": [8.44, 3.16, 2.99], "O27": [1.28, 10.0, 1.87], "O28": [8.26, 2.94, 8.25], "O29": [8.53, 8.26, 2.72], "O30": [2.84, 4.6, 2.86], "O31": [5.01, 7.99, 6.89], "O33": [9.84, 10.42, 3.49], "O35": [10.9, 2.78, 7.1], "O37": [9.98, 9.9, 0.67], "O38": [10.13, 7.76, 9.86], "O39": [0.16, 7.06, 1.2], "O40": [6.88, 3.62, 5.29], "O41": [7.13, 0.86, 0.43], "O42": [2.8, 8.97, 10.65], "O43": [2.59, 1.69, 7.54], "O44": [10.63, 8.98, 6.11], "O45": [5.78, 2.47, 9.6], "O46": [7.65, 5.43, 7.46], "O47": [3.51, 1.62, 4.95], "O48": [8.92, 10.84, 8.64], "O49": [8.26, 9.85, 5.47], "O50": [7.38, 6.3, 1.14], "O51": [4.68, 1.88, 1.38], "O52": [4.86, 10.23, 0.35], "O54": [1.14, 3.82, 10.11], "O55": [9.68, 5.22, 9.46], "O56": [1.81, 4.32, 7.31], "O57": [6.69, 10.4, 2.73], "O58": [11.15, 5.77, 4.14], "O59": [3.31, 3.23, 9.25], "O60": [7.69, 5.66, 3.54], "O61": [0.63, 6.07, 6.34], "O62": [0.79, 8.0, 3.45], "O63": [11.04, 11.27, 6.9], "O64": [1.61, 10.69, 4.36], "O65": [6.25, 3.91, 1.75], "O66": [8.79, 6.94, 5.5], "O67": [0.84, 9.93, 9.02], "O68": [2.91, 7.51, 2.18], "O69": [6.88, 7.76, 8.61], "O70": [3.37, 6.03, 5.71], "O71": [7.82, 9.05, 10.59], "O72": [3.74, 9.97, 2.46], "Ti73": [6.58, 10.11, 0.97], "Ti75": [4.68, 4.76, 2.38], "Ti76": [3.22, 4.91, 10.07], "Ti77": [9.36, 1.61, 7.87], "Ti78": [10.54, 7.21, 5.19], "Ti79": [0.39, 0.76, 2.66], "Ti80": [3.44, 0.65, 1.23], "Ti81": [6.73, 7.34, 10.54], "Ti83": [10.13, 8.93, 2.29], "Ti84": [10.19, 3.17, 11.01], "Ti85": [5.92, 6.38, 7.87], "Ti86": [2.89, 2.87, 3.61], "Ti87": [4.45, 9.76, 6.95], "Ti89": [2.55, 6.12, 7.38], "Ti90": [1.51, 6.25, 2.35], "Ti91": [8.33, 2.58, 4.69], "Ti92": [4.0, 8.46, 0.92], "Ti93": [1.18, 9.28, 7.31], "Ti94": [8.11, 4.56, 9.1], "Ti95": [2.42, 9.22, 3.51], "Ti96": [6.26, 2.42, 0.43], "Ti97": [1.61, 10.23, 10.69], "Ti98": [6.74, 10.1, 4.48], "Ti99": [11.1, 4.43, 6.04], "Ti100": [9.47, 9.58, 9.82], "Ti101": [11.02, 6.06, 10.69], "Ti102": [1.48, 2.9, 8.46], "Ti103": [5.39, 2.25, 5.13], "Ti105": [6.99, 7.29, 2.84], "Ti106": [9.92, 10.78, 5.37], "Cd108": [8.2, 8.43, 7.08]}}, {"charge": "−1", "unpaired_electrons": 1, "carriers": "some trapped elsewhere in the film", "formation_energy_in_r2scan_ev": 10.04, "correction_included_in_hse06_ev": -0.03, "bonds_of_the_added_Cd": "O at 2.13, O at 2.15, O at 2.15, O at 2.22 Å", "atoms_with_most_spin": [{"atom": "O38", "spin": 0.83, "from_the_added_atom_angstrom": 3.9, "bonds": "Ti at 1.91, Ti at 2.08 Å"}], "other_minima": [{"uncorrected_energy_over_this_in_hse06_ev": 0.58, "unpaired_electrons": 1, "carriers": "on or beside the defect"}, {"uncorrected_energy_over_this_in_hse06_ev": 0.64, "unpaired_electrons": 1}, {"uncorrected_energy_over_this_in_hse06_ev": 0.68, "unpaired_electrons": 1}], "unpaired_electrons_tried_in_either_method": [1], "starts": {"HSE06": 4, "r²SCAN": 18}, "largest_force_ev_per_angstrom": 0.035, "relaxed_positions_of_atoms_that_moved_over_0.15_angstrom": {"O1": [4.22, 4.8, 0.55], "O2": [4.71, 3.39, 3.79], "O3": [6.63, 5.6, 9.62], "O4": [8.6, 1.32, 6.17], "O5": [-0.05, 1.95, 9.16], "O6": [8.0, 3.43, 0.07], "O7": [4.93, 7.46, 10.45], "O8": [6.28, 8.27, 4.31], "O9": [2.55, 0.82, 10.59], "O10": [10.34, 1.8, 1.41], "O11": [5.13, 6.24, 3.29], "O12": [9.3, 4.18, 5.55], "O13": [10.07, 1.67, 4.35], "O14": [2.24, 7.95, 7.44], "O17": [1.81, 5.42, 0.75], "O18": [1.51, 3.07, 4.76], "O19": [9.9, 8.63, 8.17], "O20": [4.8, 10.84, 8.25], "O21": [2.18, 1.67, 2.4], "O22": [9.79, 4.73, 1.23], "O23": [6.01, 6.05, 5.95], "O24": [5.37, 10.58, 5.62], "O26": [8.45, 3.17, 3.01], "O27": [1.3, 10.02, 1.87], "O28": [8.24, 3.0, 8.21], "O29": [8.55, 8.24, 2.71], "O30": [2.85, 4.62, 2.86], "O31": [4.98, 8.0, 6.87], "O33": [9.87, 10.39, 3.46], "O35": [10.92, 2.76, 7.06], "O37": [10.03, 9.81, 0.65], "O38": [10.08, 7.61, 10.26], "O39": [0.19, 7.01, 1.29], "O40": [6.88, 3.64, 5.3], "O41": [7.14, 0.91, 0.49], "O42": [2.81, 8.96, 10.65], "O43": [2.58, 1.68, 7.56], "O44": [10.74, 9.03, 5.85], "O45": [5.75, 2.4, 9.6], "O46": [7.69, 5.5, 7.44], "O47": [3.48, 1.65, 4.97], "O48": [8.9, 11.03, 8.87], "O49": [8.23, 9.87, 5.45], "O50": [7.36, 6.29, 1.14], "O51": [4.67, 1.91, 1.38], "O54": [1.19, 3.77, 10.16], "O55": [9.75, 5.18, 9.42], "O56": [1.81, 4.33, 7.25], "O57": [6.71, 10.4, 2.71], "O58": [11.18, 5.76, 4.15], "O59": [3.33, 3.26, 9.21], "O60": [7.7, 5.66, 3.54], "O61": [0.61, 6.1, 6.34], "O62": [0.87, 7.97, 3.4], "O63": [10.96, 11.23, 6.9], "O64": [1.65, 10.76, 4.33], "O65": [6.26, 3.9, 1.77], "O66": [8.81, 6.95, 5.45], "O67": [0.85, 9.97, 9.02], "O68": [2.99, 7.5, 2.19], "O69": [6.82, 7.8, 8.6], "O70": [3.35, 6.06, 5.7], "O71": [7.82, 9.07, 10.56], "O72": [3.75, 9.98, 2.46], "Ti75": [4.69, 4.75, 2.38], "Ti76": [3.25, 4.92, 10.05], "Ti77": [9.33, 1.63, 7.88], "Ti78": [10.56, 7.23, 5.16], "Ti79": [0.39, 0.76, 2.65], "Ti80": [3.45, 0.66, 1.22], "Ti81": [6.75, 7.36, 10.54], "Ti83": [10.17, 8.91, 2.27], "Ti84": [10.2, 3.16, 10.99], "Ti85": [5.91, 6.39, 7.87], "Ti86": [2.88, 2.87, 3.61], "Ti87": [4.37, 9.76, 6.88], "Ti89": [2.5, 6.16, 7.4], "Ti90": [1.59, 6.24, 2.38], "Ti92": [4.02, 8.46, 0.94], "Ti93": [1.0, 9.23, 7.29], "Ti94": [8.14, 4.59, 9.08], "Ti95": [2.42, 9.26, 3.52], "Ti96": [6.25, 2.44, 0.42], "Ti97": [1.62, 10.23, 10.67], "Ti98": [6.71, 10.11, 4.46], "Ti99": [11.1, 4.45, 6.0], "Ti100": [9.52, 9.54, 9.71], "Ti101": [11.02, 6.02, 10.75], "Ti102": [1.49, 2.93, 8.44], "Ti103": [5.37, 2.24, 5.13], "Ti105": [7.01, 7.29, 2.84], "Ti106": [9.88, 10.77, 5.33], "Cd108": [8.11, 8.37, 7.0]}}, {"charge": "−2", "unpaired_electrons": 0, "lowest_of_the_charges_tried_at_fermi_levels": "above 2.00 eV", "formation_energy_in_r2scan_ev": 10.49, "correction_included_in_hse06_ev": -0.1, "bonds_of_the_added_Cd": "O at 2.12, O at 2.15, O at 2.15, O at 2.22 Å", "other_minima": [{"uncorrected_energy_over_this_in_hse06_ev": 0.2, "unpaired_electrons": 0}], "unpaired_electrons_tried_in_either_method": [0, 2], "starts": {"HSE06": 3, "r²SCAN": 15}, "largest_force_ev_per_angstrom": 0.023, "relaxed_positions_of_atoms_that_moved_over_0.15_angstrom": {"O1": [4.15, 4.79, 0.53], "O2": [4.7, 3.43, 3.78], "O3": [6.64, 5.58, 9.61], "O4": [8.6, 1.32, 6.17], "O5": [-0.04, 1.96, 9.14], "O6": [7.97, 3.43, 0.09], "O7": [4.96, 7.46, 10.44], "O8": [6.29, 8.26, 4.32], "O9": [2.55, 0.8, 10.57], "O10": [10.32, 1.84, 1.39], "O11": [5.13, 6.24, 3.29], "O12": [9.3, 4.18, 5.55], "O13": [10.06, 1.68, 4.34], "O14": [2.27, 7.97, 7.42], "O17": [1.75, 5.5, 0.71], "O18": [1.53, 3.07, 4.74], "O19": [9.9, 8.72, 8.03], "O20": [4.78, 10.82, 8.24], "O21": [2.17, 1.67, 2.38], "O22": [9.76, 4.77, 1.2], "O23": [6.01, 6.03, 5.96], "O24": [5.36, 10.53, 5.63], "O26": [8.43, 3.17, 3.02], "O27": [1.29, 10.03, 1.86], "O28": [8.19, 2.94, 8.23], "O29": [8.53, 8.27, 2.7], "O30": [2.82, 4.6, 2.82], "O31": [4.98, 7.98, 6.87], "O33": [9.86, 10.41, 3.45], "O35": [10.93, 2.77, 7.03], "O37": [10.05, 9.76, 0.62], "O38": [9.88, 7.5, 10.17], "O39": [0.16, 7.02, 1.36], "O40": [6.88, 3.65, 5.3], "O41": [7.13, 0.91, 0.52], "O42": [2.81, 8.94, 10.66], "O43": [2.57, 1.68, 7.52], "O44": [10.78, 9.06, 5.79], "O45": [5.74, 2.36, 9.61], "O46": [7.73, 5.49, 7.45], "O47": [3.51, 1.66, 4.94], "O48": [8.92, 10.99, 8.89], "O49": [8.24, 9.87, 5.43], "O50": [7.34, 6.28, 1.15], "O51": [4.65, 1.91, 1.39], "O53": [2.62, 10.32, 6.61], "O54": [1.33, 3.68, 10.2], "O55": [9.83, 4.93, 9.43], "O56": [1.83, 4.32, 7.22], "O57": [6.66, 10.41, 2.72], "O58": [11.19, 5.76, 4.18], "O59": [3.36, 3.26, 9.14], "O60": [7.71, 5.66, 3.54], "O61": [0.6, 6.11, 6.36], "O62": [0.91, 7.97, 3.41], "O63": [10.95, 11.25, 6.9], "O65": [6.23, 3.91, 1.75], "O66": [8.82, 6.96, 5.44], "O67": [0.87, 9.91, 9.01], "O68": [3.01, 7.49, 2.17], "O69": [6.83, 7.78, 8.59], "O70": [3.34, 6.05, 5.68], "O71": [7.8, 9.07, 10.55], "O72": [3.74, 9.98, 2.45], "Ti74": [4.63, 7.08, 5.07], "Ti75": [4.67, 4.77, 2.35], "Ti76": [3.14, 4.89, 10.08], "Ti77": [9.32, 1.56, 7.92], "Ti78": [10.58, 7.24, 5.17], "Ti79": [0.36, 0.78, 2.61], "Ti80": [3.45, 0.65, 1.21], "Ti81": [6.76, 7.35, 10.54], "Ti82": [7.72, 5.33, 5.56], "Ti83": [10.17, 8.9, 2.26], "Ti84": [10.25, 3.23, 10.94], "Ti85": [5.92, 6.36, 7.89], "Ti86": [2.89, 2.86, 3.58], "Ti87": [4.34, 9.73, 6.88], "Ti89": [2.51, 6.17, 7.42], "Ti90": [1.58, 6.25, 2.37], "Ti92": [4.03, 8.45, 0.94], "Ti93": [1.0, 9.24, 7.25], "Ti94": [8.15, 4.51, 9.07], "Ti96": [6.24, 2.43, 0.42], "Ti97": [1.62, 10.21, 10.66], "Ti98": [6.7, 10.1, 4.46], "Ti99": [11.12, 4.46, 6.0], "Ti100": [9.54, 9.38, 9.71], "Ti101": [10.87, 6.18, 10.69], "Ti102": [1.51, 2.93, 8.41], "Ti103": [5.37, 2.28, 5.12], "Ti105": [7.01, 7.29, 2.84], "Ti106": [9.88, 10.78, 5.31], "Cd108": [8.07, 8.39, 6.98]}}]}